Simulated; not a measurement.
{"formula": "Ba2Au3Sn4Bi", "space_group": "P-4m2", "property": "optical response and colour of a metal", "method": {"name": "r²SCAN", "program": "dft", "known_error": "In our tests on 21 metals, its reflectance near 633 nm missed the measured one by 4 percentage points in the median, but by 19 to 28 in copper, TiN and AuAl₂, and in an earlier test by 38 in VN."}, "notes": ["The spectrum is that of independent particles, without local fields or spin–orbit coupling. The free electrons' damping isn't calculated, but taken as 0.1 eV. The transitions between bands are smeared by 0.1 eV, and their lifetimes, which would smooth peaks and dips, are left out.", "A reflectance is a flat surface's at normal incidence, and the colour is that of its mirror reflection in daylight. They and ε are means over polarisations. The film is free-standing and has that mean ε, and the sunlight is AM1.5G. The sphere is far smaller than the wavelength, and a value for a range is a mean over photon energy.", "r²SCAN puts the filled d bands of Au too high, so any transitions from them begin too low, in a true metal by some tenths of an eV.", "The lowest plasmon is taken as the first energy at which ε₁ rises through zero with an ε₂ under 2, or under 5 if that zero is sharp. The strongest peak of energy loss can lie far higher. Over 8 eV ε₁ often grazes zero, so the plasmon can be many eV wide, and another zero could have counted. Its energy hasn't been tested against measurement.", "The remaining notes are on the crystal's structure and ground state.", "r²SCAN puts grey tin, the reference for Sn, about 0.1 eV per atom too far below white tin, the metal (against the real difference in Mehl et al., arXiv:2010.07168). So a metal's formation energy can be about 0.1 eV too high for each Sn atom, as our fit to measured intermetallics also finds, with a wide scatter. That changes its energy above the hull only where elemental Sn is a competing phase."], "structure": {"cell": {"a": 5, "c": 11.253}, "sites": [["Ba", "2g", 0, 0.5, 0.2566], ["Au", "1a", 0, 0, 0], ["Au", "2g", 0, 0.5, 0.6163], ["Sn", "1c", 0.5, 0.5, 0.5], ["Sn", "1d", 0, 0, 0.5], ["Sn", "2g", 0, 0.5, 0.8572], ["Bi", "1b", 0.5, 0.5, 0]], "relaxed_in": "r²SCAN", "starting_structure": "a calculated one from the Alexandria database"}, "values": {"unscreened_plasma_energy_of_free_electrons_eV": 3.41, "least_unscreened_plasma_energy_over_polarisations_eV": 1.71, "polarisation_of_plasmon_and_onset": "across c", "lowest_plasmon_eV": 11.15, "interband_onset_eV": null, "reflectance_percent": {"450 nm": 56, "550 nm": 57, "633 nm": 59, "650 nm": 59}, "permittivity_at_633_nm": {"ε1": -3.4, "ε2": 21}, "interband_ε2": {"0.5 eV": 70, "0.75 eV": 43, "1 eV": 30, "1.25 eV": 24, "1.5 eV": 26, "2 eV": 20, "3 eV": 12, "5 eV": 5.9}, "plasmonic_quality_−ε1/ε2_at_633_nm": 0.16, "colour_CIELAB": {"L*": 80, "a*": 1, "b*": 1, "C*": 1}, "sunlight_absorbed_by_an_opaque_piece_percent": 40, "daylight_through_a_10_nm_film_percent": 23, "width_of_hyperbolic_range_eV": 0.0, "absorption_of_a_small_sphere_in_water_um2_per_um3": {"400 to 700 nm": 16, "700 to 1350 nm": 5.0}, "mean_interband_ε2_from_800_to_2500_nm": 35}, "ground_state": {"method": "r²SCAN", "program": "dft", "energy_above_hull_meV_per_atom": 56, "magnetic_order": "none"}, "notes_on_the_results": {"notes": ["The free electrons' plasma energy is 3.41 eV (4.0 across c and 1.7 along c). The plasmon is given for light polarised across c, where the crystal conducts best. With the transitions between bands, the lowest plasmon lies at 11.15 eV, where that polarisation's ε₁ rises through zero and ε₂, with the free electrons' part, is 0.82.", "For light polarised across c, the ε₂ of the transitions between bands is already over 1 at 0.3 eV, the lowest energy that is looked at, so no onset is given. A clear window, in which it stays under 1 just above the plasmon, is looked for only where the plasmon lies under 5 eV.", "At 633 nm, by axis, ε is −6.9 + 21i across c and 3.5 + 21i along c. Depending on the polarisation, it reflects 62% across c and 52% along c, a contrast of 9 points by the unrounded values.", "The absorption of a small sphere of it in water has no strong, clear peak between 0.5 and 5 eV, but rises to 84 μm² per μm³ by 5 eV. The sphere's plasmon needs ε₁ near −3.5 and a small ε₂.", "From 0.69 eV to 2.55 eV, ε₁ is negative for one polarisation and positive for another, and that is the widest of several such stretches. But to count as hyperbolic it has to be larger in size than ε₂ in both, and no such range is 0.05 eV wide. Within that stretch it comes nearest at 1.04 eV, where ε is −19 + 33i across c and 11 + 23i along c."]}, "run_times": {"this_property": ["r²SCAN single point with independent-particle optics (10 atoms, 216 k-points, 162 bands, k·p interpolation between the k-points): 2.5 min on 4 vCPUs (AMD EPYC)."]}}